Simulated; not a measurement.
{"formula": "CsYI4", "space_group": "C2/c", "property": "Bader charges", "method": {"name": "r²SCAN+rVV10, with Bader's analysis of the density", "program": "our DFT code", "known_error": "In our tests on over 100 crystals, our DFT code's and VASP's mean charges of an element differed by 0.01 e in the median, and by about 0.3 e at most, in perchlorates, where our DFT code's match a calculation with all the electrons."}, "notes": ["A Bader charge is not an oxidation state: in a salt it's usually smaller, and in an alloy it also counts how the atoms share the space.", "Our own script averages the atoms' charges, and gives any maximum of the density on a bond between two like atoms of a non-metal or metalloid to those atoms.", "The values leave out spin–orbit coupling.", "The remaining notes are on the crystal's structure and ground state.", "The gap of a halide in r²SCAN+rVV10 is typically 25 to 35% too narrow, by our tests.", "With spin–orbit coupling a gap in r²SCAN+rVV10 is usually too narrow, so it needn't be nearer the real one than the gap without."], "caution": "The crystal's structure or ground state is in some doubt; see the notes after the results.", "structure": {"cell": {"a": 11.847, "b": 16.198, "c": 7.7, "beta": 112.11}, "sites": [["Cs", "4e", 0, 0.2154, 0.25], ["Y", "4e", 0, 0.5724, 0.25], ["I", "8f", 0.1524, 0.4333, 0.1719], ["I", "8f", 0.1745, 0.3037, 0.7221]], "relaxed_in": "r²SCAN+rVV10", "starting_structure": "a calculated one from the Alexandria database"}, "values": {"mean_charges_e": {"Cs": 0.85, "Y": 1.98, "I": -0.71}, "mean_basin_volumes_Å3": {"Cs": 40.3, "Y": 15.9, "I": 53.9}}, "ground_state": {"method": "r²SCAN+rVV10", "program": "our DFT code", "energy_above_hull_meV_per_atom": 70, "magnetic_order": "none"}, "notes_on_the_results": {"notes": ["The basins leave out 21% of the cell, where the density is under 0.001 electrons per bohr³.", "The remaining notes are on the crystal's structure and ground state.", "The crystal's relaxation moved far from the starting structure."]}, "run_times": {"this_property": ["Our DFT code, r²SCAN+rVV10 single point with Bader charges (12 atoms, 60 k-points): 20 s on 16 vCPUs (Intel Xeon)."]}}